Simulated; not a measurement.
{"property": "adsorption energy", "adsorbate": "Ti(NMe2)4", "adsorbate_name": "tetrakis(dimethylamido)titanium", "adsorbate_formula": "C8H24N4Ti", "surface": "bare anatase TiO₂(101)", "series": ["Adsorption of compounds of Ti on bare anatase TiO₂(101), changing the ligands", "Adsorption of the compounds M(NMe2)4 on bare anatase TiO₂(101), changing the central atom M", "Adsorption of Ti(NMe2)4 on bare oxides, changing the oxide"], "definition": "The energy of the slab with one adsorbate, less those of the relaxed clean slab and the free adsorbate, so that a negative one means binding. It has no zero-point, thermal or spin–orbit term.", "method": "Plane-wave PAW DFT, with a dipole correction and Gaussian smearing of 0.01 eV, extrapolated to none. r²SCAN+rVV10 relaxed the slabs at a cutoff of 570 eV with the Γ point. rev-vdW-DF2, RPBE-D3, HSE06-D3 and ωB97M-V are self-consistent single points on those structures, at 510 eV (570 for ωB97M-V). D3 is the dftd3 library's, with zero damping for RPBE and Becke–Johnson damping for HSE06. The free adsorbate is in a box, at Γ, relaxed from a conformer that the learned potential OrbMol chose. The DFT code's cutoffs are the middle of a smooth edge, and its single points have its search for lower electronic states. The slab's runs have no spin, and that with the adsorbate was tested for a magnetic state.", "slab": "The slab was cut from the bulk crystal, with 4 corrugated layers, of which the lowest is held. Its back is bare and relaxed. Its pattern was then repeated in a wider cell. Its cell has 160 O and 80 Ti, and one adsorbate on one side, which is 0.52 per nm².", "search": "The learned potential PET-MAD with D3 and another learned potential proposed poses from 240 starts and 48 further moves. DFT took a few steps in 12 trials, and went on to relax 4. The search was for the whole molecule, and didn't look for its reactions, whose products may lie much lower. Starts were put in contact, so a barrier may lie between the gas and a structure here.", "known_errors": "Against 25 measured energies of small molecules on bare MgO, TiO₂ and ZnO, r²SCAN+rVV10 passed our check. It missed them by 0.12 eV on average (20% of their mean), always binding too strongly, and changes between like cases by 0.08 eV (23%). The other methods' errors in the energies were 9% in rev-vdW-DF2, 17% in RPBE-D3, 24% in HSE06-D3 and 19% in ωB97M-V. None of those adsorbates had Ti, so this case counts as unchecked. In 76 adsorptions of molecules on silicon and, less often, its oxide and nitride, mostly weak ones, the mean differences from our values corrected to CCSD(T) were 8% (0.05 eV) for r²SCAN+rVV10, 10% for rev-vdW-DF2, 12% for ωB97M-V, 15% for RPBE-D3 and 17% for HSE06-D3. In 70 random cases, two searches that were at least as thorough as this one differed by over 0.05 eV in five (by up to 1.2 eV, or about 50%), and in a sixth only one of them found a minimum with the molecule whole. So a lower structure is missed in a few per cent or more. In 25 cases, 1.3 to 2 times the area moved the energy by 0.02 eV on average (1%), and 0.19 at most. In 27 cases on nine crystalline faces, a slab half as thick again moved it by 0.01 eV on average (1%) and 0.08 at most, but on rutile TiO₂(110) the thickness moved it by up to 0.3 eV (12%).", "doubts": ["Some of these results are doubtful; see the notes after them."], "adsorption_energy_eV": {"r²SCAN+rVV10": -2.13, "rev-vdW-DF2": -1.58, "RPBE-D3": -1.62, "HSE06-D3": -2.25, "ωB97M-V": -2.1}, "agreement": "The 5 functionals agree on the sign. They span 0.67 eV, or 31% of r²SCAN+rVV10's value.", "lower_product_from_another_start": {"about": "So in r²SCAN+rVV10 the whole adsorbate is at best metastable. The barrier to this wasn't calculated and may be high, and other products may lie lower.", "binding": "It is split into C6H18N3Ti (bonded to the surface's O and Ti) and C2H6N (bonded to the surface's Ti). Within the adsorbate 1 Ti–N bond opened.", "energy_from_the_same_zero_eV": {"r²SCAN+rVV10": -2.43, "rev-vdW-DF2": -1.93, "RPBE-D3": -2.21, "HSE06-D3": -2.61, "ωB97M-V": -2.49}}, "in_r²SCAN+rVV10": {"geometry": {"about": "A bond here is a distance within 0.4 Å of the sum of two covalent radii, or 0.3 Å with H.", "binding": "2 of its N are each bonded to 1 Ti of the surface; its Ti is bonded to 2 O of the surface.", "bonds_to_the_surface": {"adsorbate N (which had bonds to 2 C and 1 Ti) to surface Ti (which had bonds to 5 O)": {"ang": [2.09, 2.1], "bond_index_ICOBI": [0.6, 0.6]}, "adsorbate Ti (which had bonds to 4 N) to surface O (which had bonds to 2 Ti)": {"ang": [2.17, 2.17], "bond_index_ICOBI": [0.31, 0.31]}}, "height_of_its_lowest_N_over_the_outermost_O_ang": 1.43, "its_most_changed_bonds_free_and_adsorbed_ang": {"Ti–N": [[1.913, 2.29], [1.913, 2.28], [1.913, 1.954], [1.913, 1.946]], "C–N": [[1.442, 1.471], [1.442, 1.468], [1.447, 1.47], [1.447, 1.468]], "C–H": [[1.094, 1.081], [1.09, 1.079], [1.1, 1.092], [1.101, 1.093]]}, "largest_move_in_the_slab_but_for_H_ang": {"O": 0.46}, "shortest_distance_to_its_periodic_images_ang": 7.23}, "parts_of_the_energy_eV": {"straining_the_slab": 1.62, "straining_the_adsorbate": 3.26, "joining_the_two_in_those_shapes": -7.01}, "rVV10's_term_within_the_whole_eV": -1.08, "bader_charges_e": {"net_on_the_adsorbate's_atoms": 0.42, "at_its_closest_bonds_before_and_after": {"adsorbate N (which had bonds to 2 C and 1 Ti)": [-1.22, -1.18], "surface Ti (which had bonds to 5 O)": [2.3, 2.31], "adsorbate Ti (which had bonds to 4 N)": [2.07, 2.14], "surface O (which had bonds to 2 Ti)": [-1.04, -1.16]}}, "dipole_of_the_free_adsorbate_debye": 0.01, "shift_of_the_vacuum_level_on_adsorption_eV": -0.8, "structure": {"about": "In Å, from the slab's nearest atom, with z along the outward normal.", "cell_ang": [[15.273, 0.0, 0.0], [-6.36, 12.664, 0.0], [0.0, 0.0, 37.0]], "adsorbate": ["Ti 2.27 -0.34 2.17", "C 3.15 2.42 2.89", "N 3.56 1.07 2.52", "C 4.94 0.80 2.88", "H 3.03 2.54 3.97", "H 3.89 3.16 2.57", "H 2.20 2.67 2.42", "H 5.60 1.61 2.55", "H 5.28 -0.12 2.40", "H 5.09 0.69 3.96", "C -1.01 -1.13 2.49", "N -0.01 -0.13 2.09", "C -0.35 1.12 2.77", "H -2.00 -0.86 2.09", "H -0.77 -2.12 2.12", "H -1.12 -1.16 3.58", "H 0.22 1.96 2.37", "H -0.15 1.04 3.84", "H -1.41 1.35 2.64", "C 3.97 -2.80 2.77", "N 2.69 -2.58 2.09", "C 1.78 -3.66 2.50", "H 4.75 -2.17 2.37", "H 4.29 -3.85 2.64", "H 3.87 -2.61 3.84", "H 0.77 -3.50 2.13", "H 2.13 -4.62 2.09", "H 1.76 -3.77 3.58", "C 2.73 0.14 5.21", "N 2.08 -0.55 4.11", "C 1.18 -1.51 4.71", "H 3.42 0.90 4.88", "H 1.98 0.62 5.86", "H 3.27 -0.58 5.84", "H 0.65 -2.10 3.97", "H 1.74 -2.21 5.35", "H 0.44 -1.01 5.35"], "nearest_atoms_of_the_slab": ["Ti 0.00 0.00 0.00", "Ti 2.83 -2.56 0.00", "O 1.54 1.04 0.67", "O 3.72 -0.93 0.66", "O -0.91 -3.83 0.62", "O -3.72 -1.29 0.64", "O 1.91 -6.39 0.64", "O -1.72 0.94 0.04", "O 3.94 -4.17 0.04", "O 5.97 0.95 -0.01", "O 3.18 3.47 -0.01", "O 1.10 -1.62 0.02", "O 5.98 3.78 0.68", "O 1.57 -3.93 -0.73", "O -1.23 -1.38 -0.73", "Ti 4.91 2.57 -0.22", "Ti -2.93 -0.41 -0.78", "Ti 2.72 -5.52 -0.78", "O 6.73 -3.87 0.69", "O -1.69 3.75 0.68", "Ti -0.10 -2.96 -0.81", "Ti 4.69 -0.40 -0.79", "Ti 1.97 2.07 -0.79", "Ti -2.77 2.58 -0.21", "Ti 5.67 -5.06 -0.21", "O 0.78 3.61 -0.63", "O 6.35 -1.43 -0.63", "O 3.67 1.21 -0.96"]}}, "orbital_levels_from_the_vacuum_eV": {"about": "A thin slab's edges differ from a thick crystal's, and may be those of either face. An empty level within 1.2 eV of the vacuum is left out.", "r²SCAN+rVV10": {"clean_slab_over_the_whole_zone": {"highest_filled": -7.74, "lowest_empty": -5.0}, "free_adsorbate": {"highest_filled": -4.76, "lowest_empty": -1.29}, "with_the_adsorbate_on_the_mesh": {"highest_filled": -5.2, "lowest_empty": -4.19, "shares_of_those_on_the_adsorbate": [0.94, 0.0]}}, "HSE06": {"clean_slab_over_the_whole_zone": {"highest_filled": -8.47, "lowest_empty": -4.59}, "free_adsorbate": {"highest_filled": -5.4}, "with_the_adsorbate_on_the_mesh": {"highest_filled": -5.75, "lowest_empty": -3.84, "shares_of_those_on_the_adsorbate": [0.95, 0.0]}}}, "notes_on_the_results": {"doubts": ["It counts as whole, but has 2 Ti–N bonds stretched by over 18%, and so has gone part of the way to a reaction."]}, "runs_below": "They are those on the slab with its adsorbate, and any that ran out of memory. The references' had like inputs, and are left out with their warnings. The first steps were stopped after six on purpose, which the DFT code can call a failure.", "run_times": ["run in the DFT code that needed more memory, 10 runs: 79 to 563 s each on 8 vCPUs (AMD EPYC).", "relaxations with a learned potential, and not DFT (277 atoms): 122 s on one shared H100.", "search for poses with the learned potential PET-MAD-S 1.6.0 and D3 (277 atoms): 4,394 s on 16 vCPUs (Intel Xeon).", "r²SCAN+rVV10 first steps from several poses in the DFT code, 4 runs (277 atoms): 484 to 974 s each on 16 vCPUs (AMD EPYC).", "r²SCAN+rVV10 relaxation, 4 runs (277 atoms): 634 to 852 s each on 16 vCPUs (AMD EPYC).", "r²SCAN+rVV10 single point, 2 runs (277 atoms): 1,170 to 1,334 s each on 16 vCPUs (AMD EPYC).", "rev-vdW-DF2 and RPBE single points, 2 runs (277 atoms): 227 to 254 s each on 8 vCPUs (AMD EPYC).", "HSE06 single point, 2 runs (277 atoms): 36 s each on one H200.", "ωB97M-V single point, 2 runs (277 atoms): 74 to 80 s each on one H200."]}